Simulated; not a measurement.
{"formula": "CsRbGa2As2O7", "space_group": "Imm2", "property": "spin–orbit splittings at the band edges", "method": {"name": "r²SCAN with spin–orbit coupling", "program": "dft", "known_error": "In our tests on 11 semiconductors with no atom heavier than tellurium, r²SCAN's split-off energies were typically 5% under the measured ones (in Carrier and Wei, arXiv:cond-mat/0403409), while its gaps are usually too narrow, and its spin splittings have had only one test against measurement (Sakano et al., arXiv:1205.3005)."}, "notes": ["The bands, and so the gap, were made self-consistent with spin–orbit coupling, with no atom moved.", "Coordinates of k are in the reciprocal axes of the conventional cell.", "The remaining notes are on the crystal's structure and ground state.", "The gap in r²SCAN is typically 20 to 30% too narrow, by our tests."], "structure": {"cell": {"a": 5.58, "b": 9.979, "c": 8.884}, "sites": [["Cs", "2a", 0, 0, 0], ["Rb", "2b", 0, 0.5, 0.1546], ["Ga", "4d", 0, 0.3362, 0.7454], ["As", "4d", 0, 0.2103, 0.4167], ["O", "2b", 0, 0.5, 0.8325], ["O", "4d", 0, 0.3498, 0.5384], ["O", "8e", 0.2374, 0.267, 0.2993]], "relaxed_in": "r²SCAN", "starting_structure": "a calculated one from the Open Quantum Materials Database"}, "values": {"r²SCAN_gap_without_the_coupling_eV": 4.14, "r²SCAN_gap_with_the_coupling_eV": 4.14, "valence_top_at": "near k = (0.35, 0.02, 0)", "conduction_bottom_at": "near k = (0, 0.01, 0.67)", "valence_spin_splitting_meV": 1, "conduction_spin_splitting_meV": 0}, "ground_state": {"method": "r²SCAN", "program": "dft", "energy_above_hull_meV_per_atom": 1, "magnetic_order": "none"}, "notes_on_the_results": {"notes": ["Without the coupling, neither edge is a threefold level that lies clear of the other bands, so no split-off energy is given.", "Spins at the valence edge: the band's two branches lie 1.3 meV apart. The edge is a valley away from the k-points at which time reversal makes them meet, so it has no linear coefficient.", "Spins at the conduction edge: the band's two branches lie within 1 meV of each other. The edge is a valley away from the k-points at which time reversal makes them meet, so it has no linear coefficient. Of such points the band comes nearest to the edge at the zone-boundary point k = (0, 1, 0), 55 meV higher, near which its branches part by 2αk, with α of 0.09 eV Å along [1 0 0] and next to nothing across it."]}, "run_times": {"this_property": ["r²SCAN+SOC single point with band energies (13 atoms, 45 k-points, with a search for the band edges over many further k-points): 23 s on 16 vCPUs (AMD EPYC)."]}}